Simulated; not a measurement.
{"formula": "VPd12Te3", "space_group": "P4/mmm", "property": "orbital make-up of the electronic states", "method": {"name": "r²SCAN, with Löwdin's projections of the states", "program": "our DFT code", "known_error": "In our tests on 61 crystals, our DFT code and VASP agreed within 0.05 eV on a centre and 1 point on a share nine times in ten, but another choice of orbitals often changes a share by 10 to 60% of itself, and typically moves a centre by 0.1 eV, or by 0.3 for an early metal's d and 0.7 for a metal's p."}, "notes": ["Our DFT code projects the states on free atoms' orbitals, made orthogonal by Löwdin's method, and our own script averages over energy, so counts and shares are approximate.", "A shell's centre is the mean energy of the middle 80% of its filled states, over all its element's atoms, and its marks are the means around their 10% and 90% points. Its count includes its share of the bonds, so a formally empty shell has one too.", "Energies are from the Fermi level, and states are counted down to −12 eV, or −17 for V 3d, Te 5s and Te 5p. A shell may have gaps between its marks, so its centre is a mean and needn't be a level. Weight in a distant band can pull a mark far out, and the centre too.", "Densities of states are of both spins, and are converged to about 5%, except beside narrow peaks and in dips. Those at the Fermi level are averaged over about 0.1 eV, so beside a steep edge they take in its tail.", "The rest of the states lies in shells that aren't named, such as most elements' outer s, or in no orbital, as between the atoms. Most metals' empty p shells aren't projected on, so their neighbours' counts and shares take in part of that weight.", "These states are calculated without spin–orbit coupling, which would split Te 5p.", "The remaining notes are on the crystal's structure and ground state.", "r²SCAN can give a metal moments that are too large, or that the real one lacks, and can choose the wrong order."], "structure": {"cell": {"a": 3.982, "c": 16.458}, "sites": [["V", "1a", 0, 0, 0], ["Pd", "1c", 0.5, 0.5, 0], ["Pd", "1d", 0.5, 0.5, 0.5], ["Pd", "2h", 0.5, 0.5, 0.2353], ["Pd", "4i", 0, 0.5, 0.1119], ["Pd", "4i", 0, 0.5, 0.3686], ["Te", "1b", 0, 0, 0.5], ["Te", "2g", 0, 0, 0.25]], "relaxed_in": "r²SCAN", "starting_structure": "a calculated one from the Alexandria database"}, "values": {"filled_shells": {"V 3d": {"electrons_per_atom": 3.6, "centre_eV": -1.9, "lower_mark_eV": -4.4, "upper_mark_eV": -0.2}, "Pd 4d": {"electrons_per_atom": 9.3, "centre_eV": -2.7, "lower_mark_eV": -4.7, "upper_mark_eV": -0.9}, "Te 5s": {"electrons_per_atom": 1.8, "centre_eV": -12.32, "lower_mark_eV": -13.4, "upper_mark_eV": -4.0}, "Te 5p": {"electrons_per_atom": 3.9, "centre_eV": -5.04, "lower_mark_eV": -6.8, "upper_mark_eV": -0.8}}, "states_at_the_fermi_level_per_eV_per_atom": 0.94, "mean_states_per_eV_per_atom_in_ranges_from_the_fermi_level": {"−1.5 to 0 eV": 1.06, "−0.3 to 0 eV": 1.2, "0 to 0.3 eV": 0.64, "0 to 1.5 eV": 0.48}, "shares_at_the_fermi_level_percent": {"Pd 4d": 60, "Te 5p": 21, "V 3d": 10, "Te 5s": 1, "the rest": 8}, "states_at_the_fermi_level_per_eV_per_atom_of_its_element": {"V 3d": 1.51, "Pd 4d": 0.75, "Te 5s": 0.063, "Te 5p": 1.04}}, "ground_state": {"method": "r²SCAN", "program": "our DFT code", "energy_above_hull_meV_per_atom": 93, "magnetic_order": "antiferromagnetic"}, "notes_on_the_results": {"notes": ["Within 1.5 eV of the Fermi level the density of states, per eV and atom and averaged over about 0.1 eV, is highest (1.68) at the lower end of that range. Within 1.5 eV of the Fermi level it is lowest (0.35) at the upper end of that range."]}, "run_times": {"this_property": ["Our DFT code, r²SCAN single point with density of states (32 atoms, 7×7×7 k-mesh, 12×12×12 k-mesh for the density of states, spin-polarised): 20 min on 16 vCPUs (Intel Xeon).", "Our DFT code, r²SCAN single point with density of states (32 atoms, 7×7×7 k-mesh, 12×12×12 k-mesh for the density of states, spin-polarised): 38 min on 32 vCPUs (Intel Xeon).", "Our DFT code, r²SCAN single point with density of states, with its SCF unconverged (32 atoms, 7×7×7 k-mesh, 12×12×12 k-mesh for the density of states, spin-polarised): 12 min on 16 vCPUs (Intel Xeon).", "Together these used 29 vCPU-hours."]}}